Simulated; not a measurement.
{"formula": "Sr2SnO4", "space_group": "P4_2/ncm", "property": "core-level shift in X-ray photoemission", "of": {"line": "Sn 3d", "reference": "white tin, in space group 141"}, "method": {"name": "r²SCAN without spin–orbit coupling, with a core electron taken out of one atom in a supercell of 112 atoms, and the valence electrons relaxed (ΔSCF). Our own script subtracts the reference crystal's result", "program": "VASP 6.6.1, with our DFT code and pydefect 0.10.1 for a charged supercell's images", "known_error": "In our tests on 16 lines of oxides with a gap, 11 shifts were 0.4 to 1.5 eV above the measured ones, by 1.1 on average, and the others, which were Ti's and those of the narrow-gap Bi₂O₂Se, were up to 0.8 below them."}, "notes": ["The hole leaves the supercell charged. The screening part includes a correction of +0.47 eV for its periodic images, with the electrons' permittivity of 3.6 that our DFT code gives in r²SCAN.", "Counted from the valence band's top, as the known error's measurements of such crystals are too, a shift tells as much of that top as of the atom's charge. Counted from the Fermi level, as most spectra are, the line would lie higher by up to that top's real distance from the conduction band. The top is r²SCAN's, whose error differs between kinds of state, so a small shift between two crystals with unlike tops may be the functional's.", "A positive shift is a higher binding energy than the reference's. The initial-state part is from the level's depth in the ground state, and the screening part is positive where the hole is screened less well than in the reference. Satellites, vibrations and surfaces are left out.", "The level's depth is from the crystal's own cell, and the screening part from two runs of the supercell with the same settings, with the hole and without. There the hole's atom is a species of its own, and the others may have softer PAW files.", "The reference was calculated at its measured structure.", "The remaining notes are on the crystal's structure and ground state.", "The gap in r²SCAN is typically 20 to 30% too narrow, by our tests."], "values": {"binding_energy_from_the_valence_band_top_eV": 484.09, "binding_energy_shift_eV": -0.81, "initial_state_part_eV": -2.65, "screening_part_eV": 1.84, "counted_from": "the valence band's top", "reference_counted_from": "the Fermi level"}, "structure": {"origin_choice": 2, "cell": {"a": 5.772, "c": 12.503}, "sites": [["Sr", "8i", 0.0116, 0.0116, 0.1468], ["Sn", "4c", 0, 0, 0.5], ["O", "4a", 0.75, 0.25, 0], ["O", "4e", 0.25, 0.25, 0.4753], ["O", "8i", 0.0364, 0.0364, 0.6628]], "relaxed_in": "r²SCAN", "starting_structure": "a calculated one from the Materials Project"}, "ground_state": {"method": "r²SCAN", "program": "our DFT code", "energy_above_hull_meV_per_atom": 0, "magnetic_order": "none"}, "run_times": {"this_property": ["Our DFT code, r²SCAN DFPT permittivity and Born charges with their ground state (28 atoms, 32 k-points, further k-points of its own for the field's response): 17 s on 16 vCPUs (AMD EPYC).", "pydefect, image-charge correction: 1 s on 4 vCPUs (Intel Xeon).", "Its runs, timed or not, include those on its reference."]}}